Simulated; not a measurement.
{"formula": "Cd4Te3Se", "space_group": "R3m", "property": "point defect", "of": {"defect": "Eu on Cd's site", "site": ["Cd", "3a", 0, 0, 0.7424]}, "method": {"name": "r²SCAN+rVV10 supercell at one k-point, searched from several starting structures in PBEsol, corrected for its size, and set against HSE06's band edges", "program": "VASP 6.6.1, with our DFT code for the band edges and the permittivity, and pydefect 0.10.1 for the correction", "known_error": "Levels of a 4f shell weren't checked against measurement, but in r²SCAN Eu's lay 1.1 and 2.9 eV nearer the valence band, in two crystals, than an empirical model of spectra puts them; formation energies were 0.5 eV off for Schottky and Frenkel pairs, nearly all in halides, and a like calculation of neutral oxygen vacancies was 0.8 eV off."}, "notes": ["The remaining notes are on the crystal's structure and ground state.", "Without spin–orbit coupling, a narrow gap in r²SCAN+rVV10 of a compound of Sb, Te, Hg or Tl can be too wide as well as too narrow.", "With spin–orbit coupling a gap in r²SCAN+rVV10 is usually too narrow, so it needn't be nearer the real one than the gap without."], "caution": "Some of these results are doubtful; see the notes after them.", "values": {"host_band_gap_eV": 1.19, "stable_charges": [0], "further_charges_may_be_stable": true, "transition_levels": [], "formation_energy_with_fermi_level_at_valence_band_top_eV": {"0": 1.59, "-1": 3.77}, "formation_energy_with_fermi_level_in_mid_gap_eV": 1.59, "growth_for_these_energies": {"favours_the_defect": "most", "chemical_potentials_from_elements_at_0_K_eV": {"Eu": -3.25, "Cd": 0.0}, "in_equilibrium_with": ["the phases into which the crystal would decompose, in its place", "solid CdTe from the Materials Project", "solid EuSe from the Materials Project"]}, "unpaired_electrons": {"0": 7}}, "structure": {"cell": {"a": 4.536, "c": 44.43}, "sites": [["Cd", "3a", 0, 0, 0], ["Cd", "3a", 0, 0, 0.2473], ["Cd", "3a", 0, 0, 0.4948], ["Cd", "3a", 0, 0, 0.7424], ["Te", "3a", 0, 0, 0.184], ["Te", "3a", 0, 0, 0.4315], ["Te", "3a", 0, 0, 0.9364], ["Se", "3a", 0, 0, 0.6829]], "relaxed_in": "r²SCAN+rVV10", "starting_structure": "a calculated one from the Alexandria database"}, "ground_state": {"method": "r²SCAN+rVV10", "program": "our DFT code", "energy_above_hull_meV_per_atom": 14, "magnetic_order": "none"}, "notes_on_the_results": {"notes": ["Charges from +1 to −1 were calculated, in a supercell of 56 atoms whose images lie 12.0 Å apart. There, at one mean-value k-point, away from Γ, VASP relaxed ten defect structures with PBEsol, and then, with r²SCAN+rVV10, the best at each charge that the defect held. A relaxation stops, often at its first step in the second functional, once it is predicted to gain under 4 meV more in the first or 8 meV in the second, and that gain is counted. One that runs out of steps may have up to 50 meV left. The size correction (after Kumagai and Oba) uses a static permittivity of 10.5 to 10.6 by axis. Of two sites it is on the one that is lowest at a charge of +1, by 0.17 eV in PBEsol. Its other charges were started only there, and on another site its levels may differ. Of the four sites that Cd has, only three were calculated.", "Aligned by the mean electrostatic potential, HSE06's valence-band top lies 0.22 eV below r²SCAN+rVV10's, and its conduction-band bottom 0.21 eV above r²SCAN+rVV10's, whose gap is 0.76 eV with the supercell's settings. These values leave out spin–orbit coupling, which narrows the ground state's gap by 0.26 eV. Unless it is said below, a deep level stays put while those edges move, so its depth changes by that edge's shift.", "The defect is neutral at every Fermi level, with no level in the gap.", "At a charge of 0, with seven unpaired electrons and 98% of the atoms' spin on one Eu, it has 1 Se at 2.83 Å and 3 Te at 3.05 Å, where Cd had 1 Se at 2.64 Å and 3 Te at 2.80 Å.", "These energies put the crystal 14 meV per atom above its competing phases of other formulas, which is within the functional's error, so it is taken as level with them, which narrows the chemical potentials' range or fixes them.", "It didn't settle on every site, so a lower one may have been missed. Where Eu has a partly filled d or f shell, its levels are less sure, since r²SCAN misplaces such a shell. Spin–orbit coupling is left out, though it is strong in the f shell of Eu.", "These further numbers aren't settled. A state at a charge of +1 isn't counted, since a carrier is too loosely held for this method to be trusted on its energy. If it is counted, then by r²SCAN+rVV10's own states, at +1, 0 and −1, (+1/0) lies 0.12 eV above the valence-band top. A carrier in a wide orbital is counted from its band edge there, and moves with it from r²SCAN to HSE06. The energy of so spread a hole depends on the cell. At its one k-point, the perfect crystal's highest filled level lies 0.16 eV below the valence-band top.", "At a charge of −1, where it isn't stable, the last carriers may be the band's own, which only so small a cell holds near the defect. Each charge's spin was set by Hund's rule. Only the nearest neighbours are listed, so longer bonds may be left out.", "The remaining notes are on the crystal's structure and ground state.", "Another structure of this formula, one from the Materials Project in space group Pmm2, lies 6 meV per atom below the crystal."]}, "run_times": {"this_property": ["Our DFT code, r²SCAN single point, 2 runs (8 atoms): 11 s (49 k-points) and 16 s (128 k-points) on 4 vCPUs (AMD EPYC).", "Our DFT code, r²SCAN single point with band energies, 3 runs (8 atoms, 100 k-points): from 12 s (bands at 3 k-points) to 24 s (bands at 59 k-points) on 4 vCPUs, summing to 59 s.", "Our DFT code, HSE06 single point (8 atoms, 100 k-points): 95 s on 16 vCPUs (AMD EPYC).", "Our DFT code, r²SCAN DFPT Γ-point phonons, permittivity and Born charges with their ground state (8 atoms, 100 k-points, 675-point k-mesh for the density and further k-points of its own for the field's response): 1.9 min on 16 vCPUs (AMD EPYC).", "pydefect, finite-size charge corrections, 9 runs: 2 to 3 s each on 4 vCPUs, summing to 22 s.", "Its runs, timed or not, include those on the perfect crystal, and any on an element, but not those behind its hull of competing phases."]}}